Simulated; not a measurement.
{"formula": "Mo3PtB3", "space_group": "Cmcm", "property": "optical response and colour of a metal", "method": {"name": "r²SCAN", "program": "dft", "known_error": "In our tests on 21 metals, its reflectance near 633 nm missed the measured one by 4 percentage points in the median, but by 19 to 28 in copper, TiN and AuAl₂, and in an earlier test by 38 in VN."}, "notes": ["The spectrum is that of independent particles, without local fields or spin–orbit coupling. The free electrons' damping isn't calculated, but taken as 0.1 eV. The transitions between bands are smeared by 0.1 eV, and their lifetimes, which would smooth peaks and dips, are left out.", "A reflectance is a flat surface's at normal incidence, and the colour is that of its mirror reflection in daylight. They and ε are means over polarisations. The film is free-standing and has that mean ε, and the sunlight is AM1.5G. The sphere is far smaller than the wavelength, and a value for a range is a mean over photon energy.", "The lowest plasmon is taken as the first energy at which ε₁ rises through zero with an ε₂ under 2, or under 5 if that zero is sharp."], "structure": {"cell": {"a": 3.209, "b": 8.684, "c": 11.197}, "sites": [["Mo", "4c", 0, 0.0024, 0.25], ["Mo", "8f", 0, 0.2824, 0.6178], ["Pt", "4a", 0, 0, 0], ["B", "4c", 0, 0.2961, 0.25], ["B", "8f", 0, 0.4061, 0.1135]], "relaxed_in": "r²SCAN", "starting_structure": "a calculated one from the Open Quantum Materials Database"}, "values": {"unscreened_plasma_energy_of_free_electrons_eV": 3.79, "least_unscreened_plasma_energy_over_polarisations_eV": 3.44, "polarisation_of_plasmon_and_onset": "along c", "lowest_plasmon_eV": null, "interband_onset_eV": null, "reflectance_percent": {"450 nm": 53, "550 nm": 60, "633 nm": 61, "650 nm": 61}, "permittivity_at_633_nm": {"ε1": 2.0, "ε2": 32}, "interband_ε2": {"0.5 eV": 60, "0.75 eV": 67, "1 eV": 50, "1.25 eV": 42, "1.5 eV": 39, "2 eV": 31, "3 eV": 19, "5 eV": 12}, "colour_CIELAB": {"L*": 82, "a*": 0, "b*": 6, "C*": 6}, "sunlight_absorbed_by_an_opaque_piece_percent": 38, "daylight_through_a_10_nm_film_percent": 16, "width_of_hyperbolic_range_eV": 0.0, "absorption_of_a_small_sphere_in_water_um2_per_um3": {"400 to 700 nm": 12, "700 to 1350 nm": 3.3}, "mean_interband_ε2_from_800_to_2500_nm": 52}, "ground_state": {"method": "r²SCAN", "program": "dft", "energy_above_hull_meV_per_atom": 66, "magnetic_order": "none"}, "notes_on_the_results": {"notes": ["The free electrons' plasma energy is 3.79 eV (3.8 along a, 3.4 along b and 4.1 along c). The plasmon is given for light polarised along c, where the crystal conducts best. That polarisation's ε₁ first rises through zero at 0.55 eV, but with an ε₂ of 90 that is too damped to count as a plasmon. That polarisation has no plasmon up to 24 eV.", "For light polarised along c, the ε₂ of the transitions between bands is already over 1 at 0.3 eV, the lowest energy that is looked at, so no onset is given.", "At 633 nm, by axis, ε is 9.8 + 39i along a, 1.7 + 32i along b and −5.4 + 24i along c.", "The absorption of a small sphere of it in water has no strong, clear peak between 0.5 and 5 eV, but rises to 43 μm² per μm³ by 5 eV. The sphere's plasmon needs ε₁ near −3.5 and a small ε₂.", "From 2.35 eV to 5.34 eV, ε₁ is negative for one polarisation and positive for another, and that is the widest of several such stretches. But to count as hyperbolic it has to be larger in size than ε₂ in both, and no such range is 0.05 eV wide. Within that stretch it comes nearest at 4.16 eV, where ε is −4.3 + 16i along a, 1.6 + 11i along b and 3.2 + 13i along c."]}, "run_times": {"this_property": ["r²SCAN single point with independent-particle optics (14 atoms, 450 k-points, 225-point k-mesh for the optics, 164 bands, k·p interpolation between the k-points): 2.7 min on 4 vCPUs (AMD EPYC)."]}}